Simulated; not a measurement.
{"formula": "Ag2AuSnSe4", "space_group": "I-42m", "property": "Mössbauer parameters", "of": {"nucleus": "197Au"}, "method": {"name": "r²SCAN+rVV10", "program": "dft", "known_error": "Those of linear gold(I) were 11 to 38% too small, and those of square-planar gold(III) up to 1.9 mm/s off, most of all where the measured one is near zero."}, "notes": ["Spin–orbit coupling is left out, which can move the gradients at and beside Au and Sn. In our tests it moved some heavy elements' by next to nothing, and Bi's in Bi₂Se₃ by over half."], "values": {"sites": {"Au": {"isomer_shift_mm_per_s": null, "quadrupole_splitting_mm_per_s": 0.66, "Vzz_1e21_V_per_m2": 6.21, "asymmetry": 0, "Vzz_axis": "along c"}}}, "structure": {"cell": {"a": 5.939, "c": 12.025}, "sites": [["Ag", "4d", 0, 0.5, 0.25], ["Au", "2a", 0, 0, 0], ["Sn", "2b", 0, 0, 0.5], ["Se", "8i", 0.2498, 0.2498, 0.1232]], "relaxed_in": "r²SCAN+rVV10", "starting_structure": "a calculated one from the Alexandria database"}, "ground_state": {"method": "r²SCAN+rVV10", "program": "dft", "energy_above_hull_meV_per_atom": 104, "magnetic_order": "none"}, "notes_on_the_results": {"notes": ["The parameters are for atoms at rest. Velocities are for the γ ray of 77.3 keV. The splitting has the sign of eQVzz, for the ground level's tabulated quadrupole moment Q of +547 mb (Stone, IAEA, INDC(NDS)-0833, 2021).", "At Au the isomer shift comes out as −1.25 mm/s.", "By Löwdin's projections in the DFT code, Au's d orbitals hold 9.70 electrons, and dxy + dx²−y² − (dxz + dyz)/2 − dz² is +0.01, with z along the axis of Vzz. These counts move charge from anions to cations, so they compare only between sites with like neighbours, and to about 0.03 electron. A positive imbalance makes Vzz more positive, but uneven p orbitals, which aren't counted, often outweigh it.", "The isomer shift is against a source in Pt, from the density at the nucleus by a straight line that is fitted to the measured shifts of 12 sites. It misses those by nearly a fifth of their range, so the shift isn't given as a value."]}, "run_times": {"this_property": ["r²SCAN+rVV10 single point with electric field gradients (8 atoms, 2,025 k-points): 3.1 min on 4 vCPUs (Intel Xeon).", "r²SCAN+rVV10 single point with electric field gradients on a coarser k-mesh as a check (8 atoms, 972 k-points): 82 s on 4 vCPUs (Intel Xeon).", "r²SCAN+rVV10 single point (8 atoms, 392 k-points): 39 s on 4 vCPUs (AMD EPYC).", "Together these used 21 vCPU-minutes."]}}